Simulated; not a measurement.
{"material": "ScSi on c-BN(001)", "family": "contacts to nitride semiconductors", "design": {"semiconductor": "c-BN", "face": "(001)", "contact": "ScSi"}, "name": "ScSi on c-BN(001)", "semiconductor": "c-BN", "semiconductor_face": "(001)", "contact": "ScSi", "contact_structure": "CrB type", "contact_space_group": "Cmcm", "spin": "none, so any magnetic order is left out", "terminating_element": null, "segregated_element": null, "method": "Periodic cells of alternating semiconductor and contact, each with two interfaces and its own orientation of the contact, which takes the strain. The learned potential PET-MAD chose each cell's endings and arrangement. Our DFT code then relaxed all but the semiconductor's middle in r²SCAN (PAW, 480 eV). A barrier joins r²SCAN's Fermi level to the bulk's HSE06 band edges through the electrostatic potential in that middle, with spin–orbit coupling in the valence edge. It and the interface energy are means of the cell's two interfaces. The interface energy is against the bulk semiconductor and the strained contact, whose strain energy is the learned potential's, at the chemical potentials given, which are in the middle of any range that is left free, and against the pure element for any added atoms. That with no reservoir has each cell at the potentials that favour it least, of those that the two crystals allow. A relaxation has settled once its forces are under 0.12 eV/Å and the next step promises under 0.03 eV, or once they are under 0.35 eV/Å and two steps have gained under 0.03 eV.", "check_against_measurements": {"summary": "This method failed its comparison with measurements on such contacts. Against published electron barriers of 13 contacts on GaN and AlN, it was 1.16 eV off (root mean square), though studies of n-type and p-type layers differ by more than that among themselves. Within one study, the difference between two contacts was 1.00 eV off, which is worse than the 0.42 eV of predicting none. AlGaN₂, BN, most compounds and interface energies are unchecked. That comparison came before the search was made to favour stoichiometric faces, and a rerun of most of its cases was still worse than predicting none. The calculated gaps of GaN and AlN are 3.15 and 5.61 eV, against a measured 3.43 (Liu et al., MRS Proceedings) and 6.02 (Physical Review B 82, 075208, 2010). So these values are this method's, and aren't known to be a real contact's.", "properties": {}}, "notes": ["with one cell, the barrier is that of the arrangement found, and another search could give a different one", "every interface is clean and at 0 K; the search lets the outer 3 to 4 Å of each crystal mix, which for a reactive metal can take up most or all of the contact, as that may be only 11 Å thick", "the search is short and can miss the lowest arrangement, and the barriers have no image lowering or band bending", "the k-mesh is shifted to leave out the zone's centre, so states at a band's very edge aren't sampled; a negative barrier means that the Fermi level lies in the band, and its size is rough", "VASP supplied the band edges' small steps from the k-mesh to the true extrema, and the spin–orbit shift", "in choosing the cells, any more or less N than a stoichiometric face has was priced at whichever end of the semiconductor's range of chemical potentials favours it least"], "electron_barrier_eV": 3.57, "hole_barrier_eV": 2.21, "hse06_band_gap_eV": 5.78, "interface_energy_J_per_m2": 1.6, "interface_energy_with_no_reservoir_J_per_m2": 3.13, "values_are": "means over the cells", "cells_without_a_result": 0, "barrier_standard_error_eV": 0.72, "barrier_standard_error_is": "from the difference between a cell's two interfaces", "chemical_potentials_against_the_elements_eV": {"B": -1.32, "N": -1.32, "Sc": -0.89, "Si": -0.89}, "cells": [{"contact_face": "(110)", "contact_strains_percent": [4.6, -4.2], "area_angstrom2": 39.2, "formula": "B60N63Sc16Si12", "electron_barrier_eV": 3.57, "hole_barrier_eV": 2.21, "interface_energy_J_per_m2": 1.6, "rough_electron_barriers_at_the_semiconductors_upper_and_lower_faces_from_the_field_in_its_middle_eV": [2.86, 4.29], "k_mesh": [6, 4, 1], "largest_force_eV_per_angstrom": 0.294, "relaxation_settled": true, "thickest_mixed_layer_angstrom": 0.5, "contact_atoms": 28, "contact_atoms_over_3.6_angstrom_from_the_semiconductors": 15, "structure_from_the_learned_potential": {"lattice_angstrom": [[5.11, 0.0, 0.0], [0.0, 7.665, 0.0], [-0.755, 3.77, 32.197]], "species": ["Si", "Si", "Si", "Si", "Sc", "Sc", "Sc", "N", "N", "N", "N", "N", "Sc", "B", "B", "B", "B", "B", "N", "N", "N", "N", "N", "N", "B", "B", "B", "B", "B", "B", "N", "N", "N", "N", "N", "N", "B", "B", "B", "B", "B", "B", "N", "N", "N", "N", "N", "N", "B", "B", "B", "B", "B", "B", "N", "N", "N", "N", "N", "N", "B", "B", "B", "B", "B", "B", "N", "N", "N", "N", "N", "N", "B", "B", "B", "B", "B", "B", "N", "N", "N", "N", "N", "N", "B", "B", "B", "B", "B", "B", "N", "N", "N", "N", "N", "N", "B", "B", "B", "B", "B", "B", "N", "N", "N", "N", "N", "N", "B", "B", "B", "B", "B", "B", "N", "N", "N", "N", "N", "N", "B", "B", "B", "B", "B", "B", "N", "N", "N", "B", "N", "Sc", "Sc", "Sc", "Sc", "Si", "Si", "Si", "Si", "Sc", "Sc", "Sc", "Sc", "Si", "Si", "Si", "Si", "Sc", "Sc", "Sc", "Sc"], "cartesian_positions_angstrom": [[0.085, 1.339, -13.524], [0.097, 5.174, -13.493], [3.795, 3.228, -13.098], [3.787, 7.126, -13.062], [1.272, 7.203, -11.441], [1.281, 3.067, -11.425], [3.843, 5.132, -11.021], [1.417, 1.292, -10.32], [5.102, 3.757, -9.947], [2.569, 3.774, -9.951], [2.592, 6.57, -9.918], [5.078, 6.581, -9.92], [3.777, 1.044, -9.882], [1.282, 3.845, -9.094], [1.277, 6.462, -9.064], [3.832, 3.744, -9.059], [3.835, 6.435, -8.984], [1.312, 1.309, -8.912], [1.281, 5.143, -8.161], [3.84, 5.104, -8.135], [3.827, 2.558, -8.12], [1.274, 2.566, -8.108], [1.273, 0.043, -8.083], [3.826, 7.629, -8.051], [2.561, 5.117, -7.235], [0.004, 5.118, -7.235], [5.087, 2.554, -7.221], [2.578, 2.556, -7.218], [5.087, 0.017, -7.181], [2.571, 0.011, -7.178], [2.552, 3.843, -6.322], [0.003, 3.845, -6.322], [5.1, 1.292, -6.298], [2.547, 6.386, -6.305], [0.007, 6.386, -6.306], [2.557, 1.289, -6.296], [1.278, 6.386, -5.406], [3.833, 3.838, -5.419], [1.28, 3.84, -5.416], [1.272, 1.284, -5.401], [3.832, 6.383, -5.409], [3.833, 1.288, -5.396], [1.28, 5.114, -4.509], [3.836, 2.566, -4.503], [3.837, 5.11, -4.51], [1.281, -0.0, -4.505], [1.282, 2.564, -4.508], [3.839, 0.0, -4.508], [2.56, -0.002, -3.612], [2.559, 2.558, -3.611], [2.557, 5.109, -3.614], [5.116, 0.002, -3.61], [5.115, 2.555, -3.611], [5.115, 5.108, -3.613], [2.555, 1.278, -2.71], [2.555, 3.832, -2.71], [2.555, 6.387, -2.71], [5.11, 1.278, -2.71], [5.11, 3.832, -2.71], [5.11, 6.387, -2.71], [3.832, 6.387, -1.807], [3.832, 1.278, -1.807], [3.832, 3.832, -1.807], [1.278, 6.387, -1.807], [1.278, 1.278, -1.807], [1.278, 3.832, -1.807], [3.832, 7.665, -0.903], [3.832, 2.555, -0.903], [3.832, 5.11, -0.903], [1.278, 7.665, -0.903], [1.278, 2.555, -0.903], [1.278, 5.11, -0.903], [0.0, 5.11, 0.0], [0.0, 0.0, 0.0], [0.0, 2.555, 0.0], [2.555, 5.11, 0.0], [2.555, 0.0, 0.0], [2.555, 2.555, 0.0], [0.0, 6.387, 0.903], [0.0, 1.278, 0.903], [0.0, 3.832, 0.903], [2.555, 6.387, 0.903], [2.555, 1.278, 0.903], [2.555, 3.832, 0.903], [1.278, 3.832, 1.807], [1.278, 6.387, 1.807], [1.278, 1.278, 1.807], [3.832, 3.832, 1.807], [3.832, 6.387, 1.807], [3.832, 1.278, 1.807], [1.278, 5.11, 2.71], [1.278, 7.665, 2.71], [1.278, 2.555, 2.71], [3.832, 5.11, 2.71], [3.832, 7.665, 2.71], [3.832, 2.555, 2.71], [2.549, 2.561, 3.601], [2.546, 5.112, 3.607], [2.548, -0.0, 3.604], [0.007, 2.563, 3.598], [0.01, 5.112, 3.608], [0.008, -0.002, 3.6], [0.005, 1.281, 4.499], [2.551, 3.833, 4.511], [2.55, 6.39, 4.514], [0.012, 3.836, 4.519], [2.555, 1.281, 4.511], [0.011, 6.387, 4.519], [3.853, 1.282, 5.367], [3.835, 3.85, 5.389], [3.836, 6.382, 5.39], [1.261, 1.282, 5.403], [1.28, 6.395, 5.431], [1.283, 3.834, 5.427], [3.846, 7.639, 6.272], [3.85, 2.592, 6.269], [3.839, 5.116, 6.333], [1.305, 5.111, 6.353], [1.269, 0.023, 6.369], [1.274, 2.544, 6.367], [2.603, 2.28, 7.041], [2.598, 0.284, 7.045], [2.585, 5.114, 7.16], [0.015, 5.115, 7.321], [5.018, 7.648, 7.335], [5.021, 2.581, 7.33], [4.738, 1.285, 8.164], [5.121, 6.387, 8.18], [5.12, 3.84, 8.179], [3.12, 1.281, 8.288], [2.601, 5.117, 8.563], [1.712, 3.276, 9.284], [1.711, 6.953, 9.287], [4.309, 5.118, 9.767], [4.242, 1.282, 10.361], [1.73, 1.28, 11.393], [1.733, 5.113, 11.398], [0.305, 6.986, 11.833], [0.305, 3.242, 11.835], [2.963, 7.018, 12.93], [2.963, 3.204, 12.93], [0.425, 1.281, 13.907], [0.444, 5.112, 13.932], [3.072, 1.28, 14.973], [3.08, 5.11, 14.969], [1.65, 7.038, 15.502], [1.649, 3.188, 15.507], [4.292, 7.026, 16.56], [4.29, 3.195, 16.571], [1.803, 1.279, 17.565], [1.777, 5.111, 17.521]]}, "structure_relaxed_in_r2scan": {"lattice_angstrom": [[5.11, 0.0, 0.0], [0.0, 7.665, 0.0], [-0.722, 3.809, 32.335]], "species": ["Si", "Si", "Si", "Si", "Sc", "Sc", "Sc", "N", "N", "N", "N", "N", "Sc", "B", "B", "B", "B", "B", "N", "N", "N", "N", "N", "N", "B", "B", "B", "B", "B", "B", "N", "N", "N", "N", "N", "N", "B", "B", "B", "B", "B", "B", "N", "N", "N", "N", "N", "N", "B", "B", "B", "B", "B", "B", "N", "N", "N", "N", "N", "N", "B", "B", "B", "B", "B", "B", "N", "N", "N", "N", "N", "N", "B", "B", "B", "B", "B", "B", "N", "N", "N", "N", "N", "N", "B", "B", "B", "B", "B", "B", "N", "N", "N", "N", "N", "N", "B", "B", "B", "B", "B", "B", "N", "N", "N", "N", "N", "N", "B", "B", "B", "B", "B", "B", "N", "N", "N", "N", "N", "N", "B", "B", "B", "B", "B", "B", "N", "N", "N", "B", "N", "Sc", "Sc", "Sc", "Sc", "Si", "Si", "Si", "Si", "Sc", "Sc", "Sc", "Sc", "Si", "Si", "Si", "Si", "Sc", "Sc", "Sc", "Sc"], "cartesian_positions_angstrom": [[0.089, 1.299, -13.526], [0.117, 5.133, -13.533], [3.774, 3.214, -13.151], [3.771, 7.053, -13.134], [1.299, 7.186, -11.406], [1.303, 3.048, -11.399], [3.86, 5.111, -11.005], [1.495, 1.281, -10.308], [5.1, 3.709, -9.954], [2.58, 3.744, -9.952], [2.593, 6.523, -9.94], [5.093, 6.55, -9.944], [3.765, 1.174, -9.831], [1.284, 3.823, -9.083], [1.286, 6.424, -9.074], [3.836, 3.756, -9.029], [3.838, 6.44, -9.003], [1.32, 1.287, -8.903], [1.276, 5.12, -8.18], [3.842, 5.106, -8.151], [3.828, 2.558, -8.11], [1.274, 2.543, -8.116], [1.278, 0.025, -8.108], [3.832, 7.635, -8.076], [2.555, 5.107, -7.26], [0.005, 5.109, -7.25], [5.086, 2.54, -7.221], [2.578, 2.55, -7.218], [5.092, 0.014, -7.205], [2.577, 0.006, -7.201], [2.553, 3.837, -6.322], [0.001, 3.831, -6.325], [5.109, 1.279, -6.295], [2.549, 6.379, -6.319], [0.008, 6.386, -6.319], [2.56, 1.28, -6.302], [1.278, 6.382, -5.42], [3.835, 3.835, -5.424], [1.275, 3.833, -5.429], [1.281, 1.276, -5.406], [3.834, 6.38, -5.426], [3.833, 1.278, -5.404], [1.278, 5.106, -4.517], [3.832, 2.557, -4.505], [3.83, 5.11, -4.512], [1.274, -0.006, -4.504], [1.276, 2.56, -4.512], [3.832, -0.006, -4.51], [2.554, -0.002, -3.615], [2.552, 2.557, -3.616], [2.551, 5.11, -3.617], [5.107, -0.002, -3.614], [5.111, 2.556, -3.614], [5.112, 5.109, -3.619], [2.555, 1.278, -2.71], [2.555, 3.832, -2.71], [2.555, 6.387, -2.71], [5.11, 1.278, -2.71], [5.11, 3.832, -2.71], [5.11, 6.387, -2.71], [3.832, 6.387, -1.807], [3.832, 1.278, -1.807], [3.832, 3.832, -1.807], [1.278, 6.387, -1.807], [1.278, 1.278, -1.807], [1.278, 3.832, -1.807], [3.832, 7.665, -0.903], [3.832, 2.555, -0.903], [3.832, 5.11, -0.903], [1.278, 7.665, -0.903], [1.278, 2.555, -0.903], [1.278, 5.11, -0.903], [0.0, 5.11, 0.0], [0.0, 0.0, 0.0], [0.0, 2.555, 0.0], [2.555, 5.11, 0.0], [2.555, 0.0, 0.0], [2.555, 2.555, 0.0], [0.0, 6.387, 0.903], [0.0, 1.278, 0.903], [0.0, 3.832, 0.903], [2.555, 6.387, 0.903], [2.555, 1.278, 0.903], [2.555, 3.832, 0.903], [1.278, 3.832, 1.807], [1.278, 6.387, 1.807], [1.278, 1.278, 1.807], [3.832, 3.832, 1.807], [3.832, 6.387, 1.807], [3.832, 1.278, 1.807], [1.278, 5.11, 2.71], [1.278, 7.665, 2.71], [1.278, 2.555, 2.71], [3.832, 5.11, 2.71], [3.832, 7.665, 2.71], [3.832, 2.555, 2.71], [2.553, 2.553, 3.608], [2.548, 5.112, 3.611], [2.552, -0.002, 3.608], [0.003, 2.56, 3.603], [0.006, 5.111, 3.612], [0.003, -0.007, 3.603], [0.005, 1.276, 4.502], [2.549, 3.83, 4.514], [2.549, 6.39, 4.519], [0.008, 3.834, 4.52], [2.545, 1.275, 4.519], [0.007, 6.387, 4.522], [3.854, 1.278, 5.38], [3.831, 3.84, 5.406], [3.832, 6.378, 5.409], [1.249, 1.279, 5.418], [1.278, 6.386, 5.44], [1.279, 3.832, 5.437], [3.828, 7.637, 6.283], [3.828, 2.584, 6.284], [3.843, 5.107, 6.334], [1.301, 5.108, 6.349], [1.262, 0.019, 6.359], [1.261, 2.539, 6.362], [2.58, 2.287, 7.068], [2.58, 0.267, 7.068], [2.584, 5.109, 7.158], [0.022, 5.109, 7.337], [5.017, 7.645, 7.337], [5.016, 2.573, 7.338], [4.75, 1.276, 8.168], [5.115, 6.388, 8.187], [5.115, 3.83, 8.187], [3.095, 1.277, 8.272], [2.578, 5.109, 8.556], [1.697, 3.306, 9.294], [1.697, 6.912, 9.293], [4.304, 5.109, 9.777], [4.296, 1.277, 10.327], [1.818, 1.277, 11.379], [1.784, 5.11, 11.441], [0.342, 7.007, 11.878], [0.342, 3.212, 11.878], [3.001, 7.035, 12.972], [3.0, 3.184, 12.974], [0.504, 1.277, 13.952], [0.507, 5.11, 13.985], [3.148, 1.278, 15.036], [3.153, 5.11, 15.025], [1.68, 7.032, 15.577], [1.678, 3.188, 15.58], [4.335, 7.018, 16.629], [4.332, 3.202, 16.635], [1.838, 1.277, 17.608], [1.819, 5.11, 17.589]]}}], "notes_on_the_results": {"notes": ["in cell 1 one or more of the contact's atoms have at least four N neighbours, as in their nitride, which the mixed layer's thickness can miss; the barrier is that of this reacted interface", "the search could add or remove atoms at the chemical potentials given, as if from a reservoir, and the interface energy includes what that gained; had the two crystals been their only source, with pure elements left over, the same cells would give 3.13 J/m², or less if those elements reacted in turn"]}, "run_times": ["structure search with the learned potential PET-MAD, 5 runs (151 to 185 atoms): 665 to 1,292 s each on 16 vCPUs (AMD EPYC, Intel Xeon).", "r²SCAN relaxation in our DFT code (151 atoms): 185 s on 16 vCPUs (AMD EPYC).", "r²SCAN single point in our DFT code (151 atoms): 318 s on 16 vCPUs (AMD EPYC)."]}